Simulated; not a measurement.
{"formula": "Ti2FeGa", "space_group": "P4/mmm", "property": "Bader charges", "method": {"name": "r²SCAN, with Bader's analysis of the density", "program": "our DFT code", "known_error": "In our tests on over 100 crystals, our DFT code's and VASP's mean charges of an element differed by 0.01 e in the median, and by about 0.3 e at most, in perchlorates, where our DFT code's match a calculation with all the electrons."}, "notes": ["A Bader charge is not an oxidation state: in a salt it's usually smaller, and in an alloy it also counts how the atoms share the space.", "Our own script averages the atoms' charges, and gives any maximum of the density on a bond between two like atoms of a non-metal or metalloid to those atoms.", "Electrons between the atoms, as in an electride, count as an atom's unless the density has a maximum there.", "The remaining notes are on the crystal's structure and ground state.", "r²SCAN puts the magnetic metals Cr, Fe and Co too low in energy beside many of their compounds, so one that has been made can seem unstable, most of all where that element is among its competing phases.", "r²SCAN can give a metal moments that are too large, or that the real one lacks, and can choose the wrong order."], "values": {"mean_charges_e": {"Ti": 1.16, "Fe": -1.19, "Ga": -1.12}, "mean_basin_volumes_Å3": {"Ti": 10.9, "Fe": 17.1, "Ga": 19.6}}, "structure": {"cell": {"a": 3.1, "c": 6.088}, "sites": [["Ti", "2g", 0, 0, 0.2306], ["Fe", "1c", 0.5, 0.5, 0], ["Ga", "1d", 0.5, 0.5, 0.5]], "relaxed_in": "r²SCAN", "starting_structure": "a calculated one from the Alexandria database"}, "ground_state": {"method": "r²SCAN", "program": "our DFT code", "energy_above_hull_meV_per_atom": 31, "magnetic_order": "antiferromagnetic"}, "run_times": {"this_property": ["Our DFT code, r²SCAN single point with Bader charges (8 atoms, 1,800 k-points, spin-polarised): 25 s on 16 vCPUs (AMD EPYC)."]}}